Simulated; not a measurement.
{"formula": "C14H11ClN2OS", "space_group": "P-1", "property": "orbital make-up of the electronic states", "method": {"name": "r²SCAN+rVV10, with Löwdin's projections of the states", "program": "our DFT code", "known_error": "In our tests on 61 crystals, our DFT code and VASP agreed within 0.05 eV on a centre and 1 point on a share nine times in ten, but another choice of orbitals often changes a share by 10 to 60% of itself, and typically moves a centre by 0.1 eV, or by 0.3 for an early metal's d and 0.7 for a metal's p."}, "notes": ["Our DFT code projects the states on free atoms' orbitals, made orthogonal by Löwdin's method, and our own script averages over energy, so counts and shares are approximate.", "A shell's centre is the mean energy of the middle 80% of its filled states, over all its element's atoms, and its marks are the means around their 10% and 90% points. Its count includes its share of the bonds, so a formally empty shell has one too.", "Energies are from the valence-band top, and states are counted down to −12 eV. A shell may have gaps between its marks, so its centre is a mean and needn't be a level. Weight in a distant band can pull a mark far out, and the centre too.", "The shares of the highest filled and the lowest empty state are means over any states that are degenerate with them. Those within 0.3 eV can differ, since a flatter band nearby can outweigh that state.", "The rest of the states lies in shells that aren't named, such as most elements' outer s, or in no orbital, as between the atoms.", "The remaining notes are on the crystal's structure and ground state.", "In a crystal of molecules, the gap in r²SCAN+rVV10 was typically 35 to 45% narrower than by G₀W₀ in our tests."], "caution": "Some of these results are doubtful; see the notes after them.", "structure": {"cell": {"a": 3.844, "b": 12.253, "c": 14.765, "alpha": 65.58, "beta": 90.42, "gamma": 82.92}, "sites": [["C", "2i", -0.0024, 0.1392, 0.266], ["C", "2i", 0.0093, 0.1189, 0.1796], ["C", "2i", 0.1079, 0.9471, 0.6469], ["C", "2i", 0.0943, 0.9878, 0.8183], ["C", "2i", 0.2021, 0.0531, 0.6458], ["C", "2i", 0.1998, 0.0738, 0.7314], ["C", "2i", 0.2392, 0.304, 0.0582], ["C", "2i", 0.2521, 0.6175, 0.3537], ["C", "2i", 0.345, 0.6845, 0.258], ["C", "2i", 0.3472, 0.4923, 0.3979], ["C", "2i", 0.3641, 0.297, 0.8949], ["C", "2i", 0.3663, 0.4983, 0.749], ["C", "2i", 0.4598, 0.565, 0.6531], ["C", "2i", 0.4667, 0.3733, 0.7942], ["H", "2i", 0.0746, 0.2212, 0.2654], ["H", "2i", 0.1157, 0.931, 0.5801], ["H", "2i", 0.0924, 1.0042, 0.8852], ["H", "2i", 0.1044, 0.6627, 0.3938], ["H", "2i", 0.1414, 0.1629, 0.0347], ["H", "2i", 0.2061, 0.5435, 0.7868], ["H", "2i", 0.2688, 0.7815, 0.2216], ["H", "2i", 0.2732, 0.4396, 0.4726], ["H", "2i", 0.279, 0.1558, 0.7307], ["H", "2i", 0.3768, 0.662, 0.6181], ["H", "2i", 0.4136, 0.4348, 0.9384], ["O", "2i", 0.3116, 0.1915, 0.9184], ["N", "2i", 0.1201, 0.1967, 0.0879], ["N", "2i", 0.3344, 0.3515, 0.9598], ["S", "2i", 0.287, 0.3836, 0.1244], ["Cl", "2i", 0.3219, 0.1629, 0.5353]], "relaxed_in": "r²SCAN+rVV10", "starting_structure": "a measured one from the Crystallography Open Database"}, "values": {"filled_shells": {"C 2p": {"electrons_per_atom": 2.7, "centre_eV": -5.19, "lower_mark_eV": -9.8, "upper_mark_eV": -1.4}, "H 1s": {"electrons_per_atom": 0.7, "centre_eV": -6.43, "lower_mark_eV": -10.3, "upper_mark_eV": -3.6}, "O 2p": {"electrons_per_atom": 4.6, "centre_eV": -3.99, "lower_mark_eV": -7.4, "upper_mark_eV": -1.5}, "N 2p": {"electrons_per_atom": 3.5, "centre_eV": -6.41, "lower_mark_eV": -10.6, "upper_mark_eV": -1.5}, "S 3p": {"electrons_per_atom": 4.3, "centre_eV": -1.5, "lower_mark_eV": -5.1, "upper_mark_eV": -0.1}, "Cl 3p": {"electrons_per_atom": 5.1, "centre_eV": -3.58, "lower_mark_eV": -7.0, "upper_mark_eV": -2.0}}, "shares_within_0.3_eV_of_the_valence_band_top_percent": {"S 3p": 60, "C 2p": 23, "N 2p": 11, "Cl 3p": 4, "O 2p": 1, "the rest": 2}, "shares_within_0.3_eV_of_the_conduction_band_bottom_percent": {"C 2p": 68, "O 2p": 12, "S 3p": 10, "N 2p": 5, "Cl 3p": 1, "the rest": 4}, "shares_of_the_highest_filled_state_percent": {"S 3p": 78, "C 2p": 10, "N 2p": 7, "Cl 3p": 1, "H 1s": 1, "O 2p": 1, "the rest": 2}, "shares_of_the_lowest_empty_state_percent": {"C 2p": 68, "O 2p": 12, "S 3p": 8, "N 2p": 6, "H 1s": 1, "the rest": 5}}, "ground_state": {"method": "r²SCAN+rVV10", "program": "our DFT code", "energy_above_hull_meV_per_atom": 236, "magnetic_order": "none"}, "notes_on_the_results": {"notes": ["What a shell has below the lowest energy that is counted, as in the 2s bands of N, O and F, is left out, so its count can be short. That limit may run through a band here, so the marks and centres of H 1s and N 2p may depend on it."]}, "run_times": {"this_property": ["Our DFT code, r²SCAN+rVV10 single point with density of states (60 atoms, 63 k-points, 375-point k-mesh for the density of states): 3.0 min on 16 vCPUs (Intel Xeon)."]}}